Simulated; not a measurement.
{"series": "the step X–H + H₂O → X–OH + H₂ (X is the site's own atom), at the dangling bonds in a stack of SiO₂ on strained Si₀.₇₅Ge₀.₂₅(001)", "what_changes": "the site", "about": "These values are gathered from the members' own records, and the series may have further members that aren't given here. A pair of members is compared in the methods that have both. The methods disagree on it if two put it in opposite orders, each by more than any stated margin, and it's otherwise too close to tell if one is within that margin. Signs are counted likewise. A percentage is null where the mean size is within the margin. Agreement between methods doesn't show that they're right.", "quantities": [{"quantity": "the barrier from the start, in eV", "methods_and_checks": ["Plane-wave PAW DFT, with waves that fade out about a cutoff of 510 eV and end at 561, the one k-point (¼, ¼, ¼) and 0.01 eV of Gaussian smearing. A learned potential proposed each route, and r²SCAN and HSE06 each relaxed its ends and its elastic band, unless a member's note says otherwise. The other hybrids are single points on HSE06's path, and the other functionals on r²SCAN's. Each member has its own lowest route, so the partner atoms can differ, as well as what the series changes. A route has a start and an end. Each is this route's own local minimum, with the reactants or the products side by side, and their lowest form can lie well under it. Against 10 measured activation energies of H₂'s reaction with dangling bonds and of the H's loss, with zero-point terms, HSE06 was 0.35 eV off on average (16% of their size). That missed our marks, but beat predicting no change between like cases. The others' mean misses were: HISS 0.36 eV (17%), r²SCAN 0.39 eV (18%). At the Si and Ge of a channel, its barriers counted from H₂ in the gas were on average 0.33 eV too low (21%), and its energies to free an H atom 0.48 eV too high (18%). Some of the measured barriers count from H₂ dissolved in the oxide, which could move that first error by 0.1 eV (6%) either way. Those are all in Si, SiGe, SiC or SiO₂, and no other material's, passivant's or step's energy was checked. On SiO₂ on strained Si₀.₇₅Ge₀.₂₅(001): The disorder of so small a cell leaves a built-in field of about 0.5 V/nm in the film, in HSE06, which shifts its levels with depth. The alloy's order has two planes of pure Si and two of half Ge in turn, which a trend with depth will follow. The three planes beside interface 2 have no Ge."], "members": [{"member": "a dangling bond on Si, backed by three O, at H113, 3.6 Å into the amorphous SiO₂ from interface 2, strained Si₀.₇₅Ge₀.₂₅(001) under SiO₂", "note": "In HSE06 the program warned that an end may lie above its minimum, which would make the barrier from it too low. In HSE06 the path dips at least 0.05 eV under its start on that side of the top, so the barrier from that dip is higher. In r²SCAN another route's end, with the products placed otherwise, lies 0.31 eV under this one's, so the barrier from there is that much higher.", "HSE06": 1.55, "HISS": 1.7, "r²SCAN": 1.51, "r²SCAN+rVV10": 1.5, "RPBE": 1.41}, {"member": "a dangling bond on Si, backed by three Si, at H110, 0.8 Å into the Si₀.₇₅Ge₀.₂₅ from interface 2, strained Si₀.₇₅Ge₀.₂₅(001) under SiO₂", "HSE06": 1.26, "HISS": 1.45, "r²SCAN": 1.22, "r²SCAN+rVV10": 1.21, "RPBE": 1.12}, {"member": "a dangling bond on Si, backed by two Si and one Ge (a centre of the Pb family), at H106, 0.9 Å into the Si₀.₇₅Ge₀.₂₅ from interface 1, strained Si₀.₇₅Ge₀.₂₅(001) under SiO₂", "note": "In HSE06 and r²SCAN the program warned that an end may lie above its minimum, which would make the barrier from it too low. In r²SCAN another route's start, with the reactants placed otherwise, lies 0.27 eV under this one's, so the barrier from there is that much higher.", "HSE06": 1.42, "HISS": 1.6, "r²SCAN": 1.39, "r²SCAN+rVV10": 1.39, "RPBE": 1.26}, {"member": "a dangling bond on Si, backed by two Si and one Ge (a model of the Pb1 centre), at H109, 1.0 Å into the Si₀.₇₅Ge₀.₂₅ from interface 1, strained Si₀.₇₅Ge₀.₂₅(001) under SiO₂", "note": "In r²SCAN another route's end, with the products placed otherwise, lies 0.62 eV under this one's, so the barrier from there is that much higher.", "HSE06": 2.15, "HISS": 2.35, "r²SCAN": 2.07, "r²SCAN+rVV10": 2.05, "RPBE": 1.98}], "agreement": {"margin": 0.05, "all methods": {"on_each_member's_sign": {"agree": 4, "disagree": 0}, "on_each_pair's_order": {"agree": 6, "disagree": 0}}, "HISS against HSE06": {"on_each_member's_sign": {"agree": 4, "disagree": 0}, "on_each_pair's_order": {"agree": 6, "disagree": 0}, "mean_difference": 0.18, "mean_absolute_difference_as_percent_of_the_mean_size": 11.3, "mean_absolute_difference_in_changes_between_members_as_percent_of_their_mean_size": 5.7}, "r²SCAN against HSE06": {"on_each_member's_sign": {"agree": 4, "disagree": 0}, "on_each_pair's_order": {"agree": 6, "disagree": 0}, "mean_difference": -0.0475, "mean_absolute_difference_as_percent_of_the_mean_size": 3.0, "mean_absolute_difference_in_changes_between_members_as_percent_of_their_mean_size": 5.4}, "r²SCAN+rVV10 against HSE06": {"on_each_member's_sign": {"agree": 4, "disagree": 0}, "on_each_pair's_order": {"agree": 6, "disagree": 0}, "mean_difference": -0.0575, "mean_absolute_difference_as_percent_of_the_mean_size": 3.6, "mean_absolute_difference_in_changes_between_members_as_percent_of_their_mean_size": 7.5}, "RPBE against HSE06": {"on_each_member's_sign": {"agree": 4, "disagree": 0}, "on_each_pair's_order": {"agree": 6, "disagree": 0}, "mean_difference": -0.152, "mean_absolute_difference_as_percent_of_the_mean_size": 9.6, "mean_absolute_difference_in_changes_between_members_as_percent_of_their_mean_size": 3.9}}}, {"quantity": "the reverse barrier, in eV", "methods_and_checks": ["Plane-wave PAW DFT, with waves that fade out about a cutoff of 510 eV and end at 561, the one k-point (¼, ¼, ¼) and 0.01 eV of Gaussian smearing. A learned potential proposed each route, and r²SCAN and HSE06 each relaxed its ends and its elastic band, unless a member's note says otherwise. The other hybrids are single points on HSE06's path, and the other functionals on r²SCAN's. Each member has its own lowest route, so the partner atoms can differ, as well as what the series changes. A route has a start and an end. Each is this route's own local minimum, with the reactants or the products side by side, and their lowest form can lie well under it. Against 10 measured activation energies of H₂'s reaction with dangling bonds and of the H's loss, with zero-point terms, HSE06 was 0.35 eV off on average (16% of their size). That missed our marks, but beat predicting no change between like cases. The others' mean misses were: HISS 0.36 eV (17%), r²SCAN 0.39 eV (18%). At the Si and Ge of a channel, its barriers counted from H₂ in the gas were on average 0.33 eV too low (21%), and its energies to free an H atom 0.48 eV too high (18%). Some of the measured barriers count from H₂ dissolved in the oxide, which could move that first error by 0.1 eV (6%) either way. Those are all in Si, SiGe, SiC or SiO₂, and no other material's, passivant's or step's energy was checked. On SiO₂ on strained Si₀.₇₅Ge₀.₂₅(001): The disorder of so small a cell leaves a built-in field of about 0.5 V/nm in the film, in HSE06, which shifts its levels with depth. The alloy's order has two planes of pure Si and two of half Ge in turn, which a trend with depth will follow. The three planes beside interface 2 have no Ge."], "members": [{"member": "a dangling bond on Si, backed by three O, at H113, 3.6 Å into the amorphous SiO₂ from interface 2, strained Si₀.₇₅Ge₀.₂₅(001) under SiO₂", "note": "In HSE06 the program warned that an end may lie above its minimum, which would make the barrier from it too low. In HSE06 the path dips at least 0.05 eV under its start on that side of the top, so the barrier from that dip is higher. In r²SCAN another route's end, with the products placed otherwise, lies 0.31 eV under this one's, so the barrier from there is that much higher.", "HSE06": 1.93, "HISS": 2.12, "r²SCAN": 2.0, "r²SCAN+rVV10": 2.0, "RPBE": 1.8}, {"member": "a dangling bond on Si, backed by three Si, at H110, 0.8 Å into the Si₀.₇₅Ge₀.₂₅ from interface 2, strained Si₀.₇₅Ge₀.₂₅(001) under SiO₂", "HSE06": 1.41, "HISS": 1.57, "r²SCAN": 1.42, "r²SCAN+rVV10": 1.41, "RPBE": 1.35}, {"member": "a dangling bond on Si, backed by two Si and one Ge (a centre of the Pb family), at H106, 0.9 Å into the Si₀.₇₅Ge₀.₂₅ from interface 1, strained Si₀.₇₅Ge₀.₂₅(001) under SiO₂", "note": "In HSE06 and r²SCAN the program warned that an end may lie above its minimum, which would make the barrier from it too low. In r²SCAN another route's start, with the reactants placed otherwise, lies 0.27 eV under this one's, so the barrier from there is that much higher.", "HSE06": 1.79, "HISS": 1.97, "r²SCAN": 1.81, "r²SCAN+rVV10": 1.8, "RPBE": 1.72}, {"member": "a dangling bond on Si, backed by two Si and one Ge (a model of the Pb1 centre), at H109, 1.0 Å into the Si₀.₇₅Ge₀.₂₅ from interface 1, strained Si₀.₇₅Ge₀.₂₅(001) under SiO₂", "note": "In r²SCAN another route's end, with the products placed otherwise, lies 0.62 eV under this one's, so the barrier from there is that much higher.", "HSE06": 1.49, "HISS": 1.68, "r²SCAN": 1.48, "r²SCAN+rVV10": 1.47, "RPBE": 1.32}], "agreement": {"margin": 0.05, "all methods": {"on_each_member's_sign": {"agree": 4, "disagree": 0}, "on_each_pair's_order": {"agree": 5, "disagree": 0, "too_close_to_tell": 1}}, "HISS against HSE06": {"on_each_member's_sign": {"agree": 4, "disagree": 0}, "on_each_pair's_order": {"agree": 6, "disagree": 0}, "mean_difference": 0.18, "mean_absolute_difference_as_percent_of_the_mean_size": 10.9, "mean_absolute_difference_in_changes_between_members_as_percent_of_their_mean_size": 5.4}, "r²SCAN against HSE06": {"on_each_member's_sign": {"agree": 4, "disagree": 0}, "on_each_pair's_order": {"agree": 6, "disagree": 0}, "mean_difference": 0.0225, "mean_absolute_difference_as_percent_of_the_mean_size": 1.7, "mean_absolute_difference_in_changes_between_members_as_percent_of_their_mean_size": 13.4}, "r²SCAN+rVV10 against HSE06": {"on_each_member's_sign": {"agree": 4, "disagree": 0}, "on_each_pair's_order": {"agree": 6, "disagree": 0}, "mean_difference": 0.015, "mean_absolute_difference_as_percent_of_the_mean_size": 1.5, "mean_absolute_difference_in_changes_between_members_as_percent_of_their_mean_size": 15.1}, "RPBE against HSE06": {"on_each_member's_sign": {"agree": 4, "disagree": 0}, "on_each_pair's_order": {"agree": 5, "disagree": 0, "too_close_to_tell": 1}, "mean_difference": -0.107, "mean_absolute_difference_as_percent_of_the_mean_size": 6.5, "mean_absolute_difference_in_changes_between_members_as_percent_of_their_mean_size": 21.0}}}, {"quantity": "the reaction energy, in eV", "methods_and_checks": ["Plane-wave PAW DFT, with waves that fade out about a cutoff of 510 eV and end at 561, the one k-point (¼, ¼, ¼) and 0.01 eV of Gaussian smearing. A learned potential proposed each route, and r²SCAN and HSE06 each relaxed its ends and its elastic band, unless a member's note says otherwise. The other hybrids are single points on HSE06's path, and the other functionals on r²SCAN's. Each member has its own lowest route, so the partner atoms can differ, as well as what the series changes. A route has a start and an end. Each is this route's own local minimum, with the reactants or the products side by side, and their lowest form can lie well under it. Against 10 measured activation energies of H₂'s reaction with dangling bonds and of the H's loss, with zero-point terms, HSE06 was 0.35 eV off on average (16% of their size). That missed our marks, but beat predicting no change between like cases. The others' mean misses were: HISS 0.36 eV (17%), r²SCAN 0.39 eV (18%). At the Si and Ge of a channel, its barriers counted from H₂ in the gas were on average 0.33 eV too low (21%), and its energies to free an H atom 0.48 eV too high (18%). Some of the measured barriers count from H₂ dissolved in the oxide, which could move that first error by 0.1 eV (6%) either way. Those are all in Si, SiGe, SiC or SiO₂, and no other material's, passivant's or step's energy was checked. On SiO₂ on strained Si₀.₇₅Ge₀.₂₅(001): The disorder of so small a cell leaves a built-in field of about 0.5 V/nm in the film, in HSE06, which shifts its levels with depth. The alloy's order has two planes of pure Si and two of half Ge in turn, which a trend with depth will follow. The three planes beside interface 2 have no Ge."], "members": [{"member": "a dangling bond on Si, backed by three O, at H113, 3.6 Å into the amorphous SiO₂ from interface 2, strained Si₀.₇₅Ge₀.₂₅(001) under SiO₂", "note": "In HSE06 the program warned that an end may lie above its minimum, which would make the barrier from it too low. In HSE06 the path dips at least 0.05 eV under its start on that side of the top, so the barrier from that dip is higher. In r²SCAN another route's end, with the products placed otherwise, lies 0.31 eV under this one's, so the barrier from there is that much higher.", "HSE06": -0.38, "HISS": -0.42, "r²SCAN": -0.49, "r²SCAN+rVV10": -0.5, "RPBE": -0.39}, {"member": "a dangling bond on Si, backed by three Si, at H110, 0.8 Å into the Si₀.₇₅Ge₀.₂₅ from interface 2, strained Si₀.₇₅Ge₀.₂₅(001) under SiO₂", "HSE06": -0.15, "HISS": -0.12, "r²SCAN": -0.19, "r²SCAN+rVV10": -0.19, "RPBE": -0.23}, {"member": "a dangling bond on Si, backed by two Si and one Ge (a centre of the Pb family), at H106, 0.9 Å into the Si₀.₇₅Ge₀.₂₅ from interface 1, strained Si₀.₇₅Ge₀.₂₅(001) under SiO₂", "note": "In HSE06 and r²SCAN the program warned that an end may lie above its minimum, which would make the barrier from it too low. In r²SCAN another route's start, with the reactants placed otherwise, lies 0.27 eV under this one's, so the barrier from there is that much higher.", "HSE06": -0.37, "HISS": -0.37, "r²SCAN": -0.42, "r²SCAN+rVV10": -0.41, "RPBE": -0.47}, {"member": "a dangling bond on Si, backed by two Si and one Ge (a model of the Pb1 centre), at H109, 1.0 Å into the Si₀.₇₅Ge₀.₂₅ from interface 1, strained Si₀.₇₅Ge₀.₂₅(001) under SiO₂", "note": "In r²SCAN another route's end, with the products placed otherwise, lies 0.62 eV under this one's, so the barrier from there is that much higher.", "HSE06": 0.65, "HISS": 0.67, "r²SCAN": 0.59, "r²SCAN+rVV10": 0.59, "RPBE": 0.65}], "agreement": {"margin": 0.05, "all methods": {"on_each_member's_sign": {"agree": 4, "disagree": 0}, "on_each_pair's_order": {"agree": 5, "disagree": 1}}, "HISS against HSE06": {"on_each_member's_sign": {"agree": 4, "disagree": 0}, "on_each_pair's_order": {"agree": 5, "disagree": 0, "too_close_to_tell": 1}, "mean_difference": 0.0025, "mean_absolute_difference_as_percent_of_the_mean_size": 5.8, "mean_absolute_difference_in_changes_between_members_as_percent_of_their_mean_size": 6.9}, "r²SCAN against HSE06": {"on_each_member's_sign": {"agree": 4, "disagree": 0}, "on_each_pair's_order": {"agree": 5, "disagree": 0, "too_close_to_tell": 1}, "mean_difference": -0.065, "mean_absolute_difference_as_percent_of_the_mean_size": 16.8, "mean_absolute_difference_in_changes_between_members_as_percent_of_their_mean_size": 6.6}, "r²SCAN+rVV10 against HSE06": {"on_each_member's_sign": {"agree": 4, "disagree": 0}, "on_each_pair's_order": {"agree": 5, "disagree": 0, "too_close_to_tell": 1}, "mean_difference": -0.065, "mean_absolute_difference_as_percent_of_the_mean_size": 16.8, "mean_absolute_difference_in_changes_between_members_as_percent_of_their_mean_size": 7.9}, "RPBE against HSE06": {"on_each_member's_sign": {"agree": 4, "disagree": 0}, "on_each_pair's_order": {"agree": 5, "disagree": 0, "too_close_to_tell": 1}, "mean_difference": -0.0475, "mean_absolute_difference_as_percent_of_the_mean_size": 12.3, "mean_absolute_difference_in_changes_between_members_as_percent_of_their_mean_size": 11.2}}}, {"quantity": "the top's height over the separated reactants, with the site neutral, any molecule in the gas and any carrier at the band edge of Si₀.₇₅Ge₀.₂₅, in eV", "methods_and_checks": ["Plane-wave PAW DFT, with waves that fade out about a cutoff of 510 eV and end at 561, the one k-point (¼, ¼, ¼) and 0.01 eV of Gaussian smearing. A learned potential proposed each route, and r²SCAN and HSE06 each relaxed its ends and its elastic band, unless a member's note says otherwise. The other hybrids are single points on HSE06's path, and the other functionals on r²SCAN's. Each member has its own lowest route, so the partner atoms can differ, as well as what the series changes. A route has a start and an end. Each is this route's own local minimum, with the reactants or the products side by side, and their lowest form can lie well under it. Against 10 measured activation energies of H₂'s reaction with dangling bonds and of the H's loss, with zero-point terms, HSE06 was 0.35 eV off on average (16% of their size). That missed our marks, but beat predicting no change between like cases. The others' mean misses were: HISS 0.36 eV (17%), r²SCAN 0.39 eV (18%). At the Si and Ge of a channel, its barriers counted from H₂ in the gas were on average 0.33 eV too low (21%), and its energies to free an H atom 0.48 eV too high (18%). Some of the measured barriers count from H₂ dissolved in the oxide, which could move that first error by 0.1 eV (6%) either way. Those are all in Si, SiGe, SiC or SiO₂, and no other material's, passivant's or step's energy was checked. On SiO₂ on strained Si₀.₇₅Ge₀.₂₅(001): The disorder of so small a cell leaves a built-in field of about 0.5 V/nm in the film, in HSE06, which shifts its levels with depth. The alloy's order has two planes of pure Si and two of half Ge in turn, which a trend with depth will follow. The three planes beside interface 2 have no Ge."], "members": [{"member": "a dangling bond on Si, backed by three O, at H113, 3.6 Å into the amorphous SiO₂ from interface 2, strained Si₀.₇₅Ge₀.₂₅(001) under SiO₂", "note": "In HSE06 the program warned that an end may lie above its minimum, which would make the barrier from it too low. In HSE06 the path dips at least 0.05 eV under its start on that side of the top, so the barrier from that dip is higher. In r²SCAN another route's end, with the products placed otherwise, lies 0.31 eV under this one's, so the barrier from there is that much higher.", "HSE06": 1.44, "HISS": 1.53, "r²SCAN": 1.22, "r²SCAN+rVV10": 1.03, "RPBE": 1.67}, {"member": "a dangling bond on Si, backed by three Si, at H110, 0.8 Å into the Si₀.₇₅Ge₀.₂₅ from interface 2, strained Si₀.₇₅Ge₀.₂₅(001) under SiO₂", "HSE06": 1.74, "HISS": 1.83, "r²SCAN": 1.46, "r²SCAN+rVV10": 1.25, "RPBE": 2.07}, {"member": "a dangling bond on Si, backed by two Si and one Ge (a centre of the Pb family), at H106, 0.9 Å into the Si₀.₇₅Ge₀.₂₅ from interface 1, strained Si₀.₇₅Ge₀.₂₅(001) under SiO₂", "note": "In HSE06 and r²SCAN the program warned that an end may lie above its minimum, which would make the barrier from it too low. In r²SCAN another route's start, with the reactants placed otherwise, lies 0.27 eV under this one's, so the barrier from there is that much higher.", "HSE06": 1.65, "HISS": 1.77, "r²SCAN": 1.38, "r²SCAN+rVV10": 1.17, "RPBE": 1.93}, {"member": "a dangling bond on Si, backed by two Si and one Ge (a model of the Pb1 centre), at H109, 1.0 Å into the Si₀.₇₅Ge₀.₂₅ from interface 1, strained Si₀.₇₅Ge₀.₂₅(001) under SiO₂", "note": "In r²SCAN another route's end, with the products placed otherwise, lies 0.62 eV under this one's, so the barrier from there is that much higher.", "HSE06": 2.16, "HISS": 2.27, "r²SCAN": 1.86, "r²SCAN+rVV10": 1.64, "RPBE": 2.46}], "agreement": {"margin": 0.05, "all methods": {"on_each_member's_sign": {"agree": 4, "disagree": 0}, "on_each_pair's_order": {"agree": 6, "disagree": 0}}, "HISS against HSE06": {"on_each_member's_sign": {"agree": 4, "disagree": 0}, "on_each_pair's_order": {"agree": 6, "disagree": 0}, "mean_difference": 0.103, "mean_absolute_difference_as_percent_of_the_mean_size": 5.9, "mean_absolute_difference_in_changes_between_members_as_percent_of_their_mean_size": 4.9}, "r²SCAN against HSE06": {"on_each_member's_sign": {"agree": 4, "disagree": 0}, "on_each_pair's_order": {"agree": 6, "disagree": 0}, "mean_difference": -0.268, "mean_absolute_difference_as_percent_of_the_mean_size": 15.3, "mean_absolute_difference_in_changes_between_members_as_percent_of_their_mean_size": 11.1}, "r²SCAN+rVV10 against HSE06": {"on_each_member's_sign": {"agree": 4, "disagree": 0}, "on_each_pair's_order": {"agree": 6, "disagree": 0}, "mean_difference": -0.475, "mean_absolute_difference_as_percent_of_the_mean_size": 27.2, "mean_absolute_difference_in_changes_between_members_as_percent_of_their_mean_size": 15.1}, "RPBE against HSE06": {"on_each_member's_sign": {"agree": 4, "disagree": 0}, "on_each_pair's_order": {"agree": 6, "disagree": 0}, "mean_difference": 0.285, "mean_absolute_difference_as_percent_of_the_mean_size": 16.3, "mean_absolute_difference_in_changes_between_members_as_percent_of_their_mean_size": 14.2}}}]}